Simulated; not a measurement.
{"formula": "BaCaMgP2", "space_group": "Cmc2_1", "property": "spontaneous polarisation and its reversal", "method": {"name": "r²SCAN+rVV10, by the Berry phase along a path from a relaxed non-polar structure, at 0 K", "program": "The DFT code, with our own scripts for that structure, the path, the branch and the barrier", "known_error": "In our tests on 22 ferroelectric phases, the polarisation at 0 K was typically 28% from the one measured at finite temperature and usually too high, by half or more in all five with barriers under 5 meV per atom. At worst it was 6.6 times the measured one in SrBi₂Ta₂O₉ and 3.5 times in Sn₂P₂S₆, or 1.9 and 2.3 times other published values, which we took up only after seeing those misses. No measurement tests the barrier or the field."}, "notes": ["The polarisation is the change from the reference, a non-polar structure halfway to the reversed crystal, on the one branch that the Berry phase follows over 6 points of a path from there to the crystal, which are interpolated and not relaxed. It is the charge that this route carries, and one that moves other atoms, or turns whole molecules, can give another size or the opposite sign.", "The reference was relaxed with its symmetry held, and is given with its own axes, origin and order of sites.", "The shifts of the crystal's sites run from the reference to the crystal, and are measured from the mean of the P atoms.", "The reference is the top of the path. Another route could be easier.", "The ideal field comes from the path's steepest slope of the energy against the polarisation, with the whole crystal turning over at once. Real crystals switch at far lower fields, by moving the walls between domains, if they don't break down first.", "References were sought only in the crystal's primitive cell. An antipolar order that needs a larger cell wasn't tried, and could lie far lower, even below the crystal."], "caution": "Some of these results are doubtful; see the notes after them.", "values": {"spontaneous_polarisation_μC_per_cm2": 18.8, "switching_barrier_upper_bound_meV_per_atom": 51.6, "polar_well_depth_upper_bound_meV_per_atom": 51.6, "ideal_switching_field_upper_bound_MV_per_cm": 27.2, "its_components_along_the_axes_μC_per_cm2": {"c": 18.8}, "quanta_between_branches_μC_per_cm2": {"c": 42.7}, "shifts_along_the_polarisation_Å": {"Ba": -0.14, "Ca": 0.17, "Mg": 0.77, "P1": 0.12, "P2": -0.12}, "reference_band_gap_eV": 0.34, "reference_energy_above_the_crystal_meV_per_atom": 51.6, "reference_structure": {"space_group": "Cmcm", "cell": {"a": 4.429, "b": 17.285, "c": 6.83}, "sites": [["Ba", "4c", 0, 0.1948, 0.25], ["Ca", "4a", 0, 0, 0], ["Mg", "4c", 0, 0.4058, 0.25], ["P", "4c", 0, 0.5553, 0.25], ["P", "4c", 0, 0.8402, 0.25]]}}, "structure": {"cell": {"a": 4.34, "b": 17.305, "c": 6.976}, "sites": [["Ba", "4a", 0, 0.1988, 0], ["Ca", "4a", 0, 0.0271, 0.2953], ["Mg", "4a", 0, 0.4078, 0.131], ["P", "4a", 0, 0.1617, 0.5381], ["P", "4a", 0, 0.4469, 0.5028]], "relaxed_in": "r²SCAN+rVV10", "starting_structure": "a calculated one from the Open Quantum Materials Database"}, "ground_state": {"method": "r²SCAN+rVV10", "program": "dft", "energy_above_hull_meV_per_atom": 0, "magnetic_order": "none"}, "notes_on_the_results": {"notes": ["The path has a gap at every point that was calculated.", "The search went on to far references, which take a large shear, or a shift of over 1.2 Å for some atom or 0.56 Å as a root mean square, but any that DFT was given couldn't be relaxed, or changed too far as it relaxed.", "The remaining notes are on the crystal's structure and ground state.", "At its size, the gap in r²SCAN+rVV10 is typically 20 to 40% too narrow, by our tests, and can be under half the real one."]}, "run_times": {"this_property": ["r²SCAN+rVV10 relaxation (10 atoms, 40 k-points, 6 steps): 22 s on 4 vCPUs (AMD EPYC).", "r²SCAN+rVV10 relaxation, 4 runs (10 atoms): from 6 s (80 k-points, 2 steps) to 26 s (40 k-points, 17 steps) on 16 vCPUs (AMD EPYC), summing to 60 s.", "r²SCAN+rVV10 single point (10 atoms, 162 k-points): 18 s on 4 vCPUs (AMD EPYC).", "r²SCAN+rVV10 single point with band energies (10 atoms, 120 k-points, bands at 99 k-points): 8 s on 16 vCPUs (AMD EPYC).", "r²SCAN+rVV10 single point with band energies (10 atoms, 120 k-points, bands at 8 k-points): 14 s on 4 vCPUs (AMD EPYC).", "r²SCAN+rVV10 single point with Berry-phase polarisation, 6 runs (10 atoms, 320 k-points): 9 to 11 s each on 16 vCPUs (AMD EPYC), summing to 60 s.", "Together these used 38 vCPU-minutes."]}}